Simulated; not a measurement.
{"formula": "Ti5MnCo6", "space_group": "Cmmm", "property": "relaxed structure and formation energy", "method": {"name": "r²SCAN", "program": "dft", "known_error": "On magnetic metals in our tests, it missed measured formation enthalpies by 0.08 eV per atom and volumes by 2% on average. Its competing phases and elements may have used any of our builds. Put on one zero, their energies agreed within 0.13 meV per atom in nine of ten, but about one magnetic run in fifty ended in another state."}, "notes": ["A learned potential took the relaxation's first steps, and DFT finished it. No distortion of lower symmetry was looked for, except any that an order of spins or orbitals brings, so the crystal may be unstable against one.", "The hull is built from a list of measured and predicted phases of these elements, in the same method. Most of those were relaxed by a learned potential and then loosely by DFT, which in a few left the potential's cell as it was.", "In our tests the cohesive energies of 22 transition metals missed by 0.4 eV per atom on average, and a compound carries its elements' errors in proportion.", "The states at the Fermi level are averaged over about 0.1 eV.", "A label such as Ti1 counts that element's sites, in the structure's order.", "The formation energy is relative to ω-Ti (lower in r²SCAN than its usual form), antiferromagnetic δ-Mn (lower in r²SCAN than its usual form) and ferromagnetic fcc Co (lower in r²SCAN than its usual form).", "Our list of phases has no other structure of this formula, so none was compared.", "r²SCAN puts the magnetic metals Cr, Fe and Co too low in energy beside many of their compounds, so one that has been made can seem unstable, most of all where that element is among its competing phases. In our tests, the formation energies of CoSb, Co₂P, Zr₂Co, HfCo₂, FeGe, FeSi and Cr₃Si lay about 0.1 to 0.2 eV per atom above measured ones, but those of Pt's alloys with Cr or Fe (CrPt₃, FePt, FePt₃ and Fe₃Pt) lay about as far below.", "r²SCAN can give a metal moments that are too large, or that the real one lacks, and can choose the wrong order."], "structure": {"cell": {"a": 4.201, "b": 12.599, "c": 5.938}, "sites": [["Ti", "2a", 0, 0, 0], ["Ti", "4i", 0, 0.3328, 0], ["Ti", "4j", 0, 0.3376, 0.5], ["Mn", "2d", 0, 0, 0.5], ["Co", "4l", 0, 0.5, 0.2456], ["Co", "8n", 0, 0.1686, 0.2501]], "relaxed_in": "r²SCAN", "before_relaxation": {"source": "a calculated one from the Alexandria database", "space_group": "Cmmm", "cell": {"a": 4.193, "b": 12.571, "c": 5.926}, "sites": [["Ti", "2a", 0, 0, 0], ["Ti", "4i", 0, 0.333, 0], ["Ti", "4j", 0, 0.3385, 0.5], ["Mn", "2d", 0, 0, 0.5], ["Co", "4l", 0, 0.5, 0.2453], ["Co", "8n", 0, 0.1686, 0.2503]]}}, "values": {"formation_energy_eV_per_atom": -0.404, "energy_above_hull_meV_per_atom": 3, "cohesive_energy_eV_per_atom": 4.99, "band_gap_eV": 0.0, "states_at_fermi_level_per_eV_per_atom": 0.46, "unenhanced_sommerfeld_coefficient_mJ_per_K2_per_mol_of_atoms": 1.08, "density_g_per_cm3": 6.85, "volume_Å3_per_atom": 13.09, "magnetic_order": "ferromagnetic", "kind_of_order_is_decided_in_this_method": true, "net_moment_μB_per_formula_unit": 8.66, "dimensions_of_bonding": 3, "is_polar": false, "nearest_neighbours_Å": {"Ti–Co": 2.54, "Mn–Co": 2.59}, "neighbours": {"Ti1": "8 Co (4 at 2.56 and 4 at 2.59 Å), 2 Mn at 2.97 Å and 4 Ti at 2.97 Å", "Ti2": "8 Co (2 at 2.55, 2 at 2.56 and 4 at 2.57 Å) and 6 Ti (2 at 2.96 and 4 at 2.97 Å)", "Ti3": "8 Co (2 at 2.54, 4 at 2.57 and 2 at 2.59 Å), 2 Mn at 2.93 Å and 4 Ti (2 at 2.97 and 2 at 3.05 Å)", "Mn": "8 Co at 2.59 Å and 6 Ti (4 at 2.93 and 2 at 2.97 Å)", "Co1": "6 Ti (2 at 2.54 and 4 at 2.56 Å), 2 Mn at 2.59 Å and 6 Co (1 at 2.92, 4 at 2.99 and 1 at 3.02 Å)", "Co2": "7 Ti (1 at 2.55, 4 at 2.57 and 2 at 2.59 Å), 1 Mn at 2.59 Å and 6 Co (2 at 2.94, 2 at 2.97 and 2 at 2.99 Å)"}, "lowest_mixture_of_other_formulas": [{"formula": "Ti3MnCo4", "space_group": "R-3m", "share_of_atoms": 0.667, "formation_energy_eV_per_atom": -0.407, "structure_is_from": "Alexandria"}, {"formula": "TiCo", "space_group": "Pm-3m", "share_of_atoms": 0.333, "formation_energy_eV_per_atom": -0.408, "structure_is_from": "the Materials Project"}], "energy_above_that_mixture_meV_per_atom": 3}, "notes_on_the_results": {"notes": ["The relaxed crystal is itself among the listed phases, one from Alexandria."]}, "run_times": {"relaxation_and_ground_state": ["The learned potential PET-OMat, first guess at the structure, which DFT may not use (12 atoms): 9 s on 4 vCPUs (AMD EPYC).", "r²SCAN single point (12 atoms, 72 k-points, spin-polarised): 40 s on 4 vCPUs (AMD EPYC).", "r²SCAN single point (12 atoms, 320 k-points, spin-polarised, light settings): 34 s on 16 vCPUs (AMD EPYC).", "r²SCAN relaxation, 4 runs (spin-polarised): from 22 s (12 atoms, 270 k-points, 5 steps) to 88 s (24 atoms, 135 k-points, 6 steps) on 16 vCPUs (AMD EPYC), summing to 3.0 min.", "r²SCAN single point, 23 runs (spin-polarised): from 10 s (24 atoms, 160 k-points, light settings) to 64 s (24 atoms, 210 k-points, light settings) on 16 vCPUs (AMD EPYC), summing to 9.7 min.", "r²SCAN single point with band energies (12 atoms, 540 k-points, bands at 244 k-points, spin-polarised): 24 s on 16 vCPUs (AMD EPYC).", "Together these used 3.7 vCPU-hours."]}}